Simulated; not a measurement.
{"formula": "Mg3CdTe4", "space_group": "P-4m2", "property": "surface energy and band edges", "of": {"face": "(0 0 1)", "termination": "half a plane of Cd, with Te at 1.66 Å beneath it as cut"}, "method": {"name": "r²SCAN+rVV10 on a slab, with HSE06 for the band edges that are marked so", "program": "dft", "known_error": "In our tests on ten faces, ionisation energies were on average 0.4 eV off in HSE06 and 0.8 in r²SCAN, and up to 1.1 and 1.7 too low (MgO), and seven faces' affinities 0.3 and 0.4 eV off on average, and up to 0.9 and 1.2; the surface energy is untested."}, "notes": ["The cut leaves half of one plane on each side, and a face that ends in a whole plane can have very different values.", "The cut breaks 9.6 Cd–Te (2.82 Å) bonds per nm², for the two new faces together.", "The slab is bare and stoichiometric. A learned potential (PET-OMat) chose its cut and starting positions, from which r²SCAN+rVV10 relaxed it, with its middle held. A reconstruction may have been missed.", "The remaining notes are on the crystal's structure and ground state.", "The gap in r²SCAN+rVV10 is typically 20 to 30% too narrow, by our tests.", "With spin–orbit coupling a gap in r²SCAN+rVV10 is usually too narrow, so it needn't be nearer the real one than the gap without."], "caution": "Some of these results are doubtful; see the notes after them.", "values": {"surface_energy_J_per_m2": 0.47, "ionisation_energy_eV": 5.82, "electron_affinity_eV": 3.36, "ionisation_energy_hse06_eV": 6.01, "electron_affinity_hse06_eV": 3.24, "gap_at_face_eV": 2.46, "tensile_surface_stress_averaged_over_directions_N_per_m": 0.0, "outer_atoms_move_out_from_slab_middle_A": {"Cd": -1.49}}, "structure": {"cell": {"a": 4.571, "c": 12.894}, "sites": [["Mg", "1a", 0, 0, 0], ["Mg", "2f", 0.5, 0.5, 0.2484], ["Cd", "1d", 0, 0, 0.5], ["Te", "2g", 0, 0.5, 0.1243], ["Te", "2g", 0, 0.5, 0.6285]], "relaxed_in": "r²SCAN+rVV10", "starting_structure": "a calculated one, made by putting other elements into a structure from the Materials Project or the Crystallography Open Database and relaxing it with the learned potential PET-OMat", "slab": {"atoms": 32, "thickness_A": 25.8, "surface_cell": {"a": 6.46, "b": 6.46, "gamma": 90.0}}}, "ground_state": {"method": "r²SCAN+rVV10", "program": "dft", "energy_above_hull_meV_per_atom": 2, "magnetic_order": "none"}, "notes_on_the_results": {"notes": ["Relaxing moves Cd atoms by up to 1.5 Å, so the values are of a face that has rearranged, and may no longer end as it was cut.", "The values leave out spin–orbit coupling, which takes the crystal's gap from 2.46 to 2.21 eV, and can move both band edges."]}, "run_times": {"this_property": ["The learned potential PET-OMat, first guess at the structure, which DFT may not use (8 atoms): 11 s on 4 vCPUs (Intel Xeon).", "The learned potential PET-OMat, screening and relaxations of candidate slabs, 3 runs (at most 128 atoms): from 29 s (1 face) to 5.1 min (14 faces) on 16 vCPUs, summing to 6.3 min.", "r²SCAN+rVV10 single point, 8 runs: from 8 s (8 atoms, 60 k-points) to 4.3 min (40 atoms, 10 k-points, cell with vacuum) on 4 vCPUs, summing to 6.6 min.", "r²SCAN+rVV10 single point, 5 runs (cell with vacuum): from 19 s (32 atoms, 16 k-points) to 74 s (64 atoms, 8 k-points) on 16 vCPUs, summing to 3.3 min.", "r²SCAN+rVV10 relaxation in a fixed cell, 4 runs (cell with vacuum): from 14 s (32 atoms, 9 k-points, 5 steps) to 47 s (40 atoms, 8 k-points, 4 steps) on 16 vCPUs (AMD EPYC), summing to 1.9 min.", "r²SCAN+rVV10 relaxation in a fixed cell, 2 runs (cell with vacuum, 4 steps): 27 s (16 atoms, 9 k-points) and 1.9 min (40 atoms, 3 k-points) on 4 vCPUs (Intel Xeon 6975P-C).", "r²SCAN+rVV10 single point with band energies, 3 runs (cell with vacuum): from 38 s (32 atoms, 16 k-points, bands at 10 k-points) to 2.4 min (64 atoms, 8 k-points, bands at 10 k-points) on 16 vCPUs (AMD EPYC), summing to 4.2 min.", "r²SCAN+rVV10 single point with band energies (8 atoms, 36 k-points, bands at 1 k-point): 10 s on 4 vCPUs (Intel Xeon Platinum 8259CL).", "HSE06 single point with band energies (8 atoms, 36 k-points, bands at 2 k-points): 38 s on 16 vCPUs (Intel Xeon).", "HSE06 single point, 2 runs (cell with vacuum): 2.0 min (16 atoms, 4 k-points) and 3.0 min (24 atoms, 3 k-points) on 16 vCPUs (AMD EPYC).", "HSE06 single point (40 atoms, 2 k-points, cell with vacuum): 11 min on 32 vCPUs (AMD EPYC).", "Together these used 12 vCPU-hours.", "These runs were for 3 cuts of its faces together."]}}